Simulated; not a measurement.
{"formula": "C8H5NiS5", "space_group": "P2_1", "property": "electric field gradients and quadrupole couplings", "method": {"name": "r²SCAN+rVV10", "program": "our DFT code", "known_error": "In our tests on 74 crystals, none a known magnet or with a U, 83 quadrupole couplings lay typically 10% from the measured ones, but small ones can be far off, and in four salts with nearly degenerate d orbitals Fe's Mössbauer splittings were mostly 1.6 to 3 times too large."}, "notes": ["The gradients are for atoms at rest. Vzz is the tensor's principal value of largest size. A coupling is the size of eQVzz/h, for the isotope's tabulated quadrupole moment Q (Stone, IAEA, INDC(NDS)-0833, 2021). A site's number counts its element's sites in the structure's order.", "The gradient at Ni is less sure than the known error says. In our repeats of gradients over 0.3 × 10²¹ V/m² that passed our other checks, our DFT code's and VASP's sizes differed by over a quarter at 17 of 48 sites of Ni and 12 of 44 of Ir, against 4% of all others.", "The gradients are those of the magnetic state, whose order, uneven filling of the orbitals or slight distortion can give a site a gradient or an asymmetry that the structure's symmetry forbids. Where it makes a site's atoms differ, the largest is given. An NQR line leaves out the hyperfine field of that order, which would split it.", "Our tests had no ²H. Where water or a CH₃, NH₃ or NH₄ group turns, a measured coupling is an average, and can be far smaller.", "The remaining notes are on the crystal's structure and ground state.", "Without a U, the gap in r²SCAN+rVV10 of a compound with moments on an open d shell can be several times too narrow.", "r²SCAN+rVV10 can choose the wrong magnetic order, or give one to a crystal that really has none."], "caution": "Some of these results are doubtful; see the notes after them.", "values": {"sites": {"Ni": {"Vzz_1e21_V_per_m2": -12.8, "asymmetry": 0.81, "isotope": "61Ni", "quadrupole_coupling_size_MHz": 50.1, "highest_NQR_line_MHz": 27.7}, "C1": {"Vzz_1e21_V_per_m2": 2.68, "asymmetry": 0.31}, "C2": {"Vzz_1e21_V_per_m2": 3.01, "asymmetry": 0.31}, "C3": {"Vzz_1e21_V_per_m2": 3.0, "asymmetry": 0.24}, "C4": {"Vzz_1e21_V_per_m2": 1.21, "asymmetry": 0.76}, "C5": {"Vzz_1e21_V_per_m2": 2.68, "asymmetry": 0.32}, "C6": {"Vzz_1e21_V_per_m2": 3.27, "asymmetry": 0.23}, "C7": {"Vzz_1e21_V_per_m2": 1.24, "asymmetry": 0.7}, "C8": {"Vzz_1e21_V_per_m2": -1.81, "asymmetry": 0.33}, "H1": {"Vzz_1e21_V_per_m2": 2.9, "asymmetry": 0.04, "isotope": "2H", "quadrupole_coupling_size_MHz": 0.201, "highest_NQR_line_MHz": 0.153}, "H2": {"Vzz_1e21_V_per_m2": 2.87, "asymmetry": 0.04, "isotope": "2H", "quadrupole_coupling_size_MHz": 0.198, "highest_NQR_line_MHz": 0.151}, "H3": {"Vzz_1e21_V_per_m2": 2.9, "asymmetry": 0.03, "isotope": "2H", "quadrupole_coupling_size_MHz": 0.201, "highest_NQR_line_MHz": 0.152}, "H4": {"Vzz_1e21_V_per_m2": 2.88, "asymmetry": 0.06, "isotope": "2H", "quadrupole_coupling_size_MHz": 0.199, "highest_NQR_line_MHz": 0.152}, "H5": {"Vzz_1e21_V_per_m2": 2.89, "asymmetry": 0.04, "isotope": "2H", "quadrupole_coupling_size_MHz": 0.2, "highest_NQR_line_MHz": 0.151}, "S1": {"Vzz_1e21_V_per_m2": 16.9, "asymmetry": 0.26, "Vzz_axis": "at 17° to its shortest bond (to C)", "isotope": "33S", "quadrupole_coupling_size_MHz": 28.4, "highest_NQR_line_MHz": 14.4}, "S2": {"Vzz_1e21_V_per_m2": 17.8, "asymmetry": 0.67, "Vzz_axis": "at 39° to its shortest bond (to C)", "isotope": "33S", "quadrupole_coupling_size_MHz": 29.9, "highest_NQR_line_MHz": 16.0}, "S3": {"Vzz_1e21_V_per_m2": 17.1, "asymmetry": 0.27, "Vzz_axis": "at 17° to its shortest bond (to C)", "isotope": "33S", "quadrupole_coupling_size_MHz": 28.7, "highest_NQR_line_MHz": 14.5}, "S4": {"Vzz_1e21_V_per_m2": 17.8, "asymmetry": 0.67, "Vzz_axis": "at 39° to its shortest bond (to C)", "isotope": "33S", "quadrupole_coupling_size_MHz": 29.8, "highest_NQR_line_MHz": 16.0}, "S5": {"Vzz_1e21_V_per_m2": 18.5, "asymmetry": 0.88, "Vzz_axis": "towards a neighbouring C", "isotope": "33S", "quadrupole_coupling_size_MHz": 31.1, "highest_NQR_line_MHz": 17.5}}}, "structure": {"cell": {"a": 5.772, "b": 7.848, "c": 11.663, "beta": 99.62}, "sites": [["Ni", "2a", 0.0265, -0.0033, 0.2712], ["C", "2a", 0.0634, 0.3301, 0.872], ["C", "2a", -0.0312, 0.1227, 0.1113], ["C", "2a", 0.0845, 0.9617, 0.1005], ["C", "2a", 0.1568, 0.9675, 0.5293], ["C", "2a", 0.2506, 0.5895, 0.8557], ["C", "2a", 0.2656, 0.4095, 0.8394], ["C", "2a", 0.3501, 0.0452, 0.4978], ["C", "2a", 0.4476, 0.0132, 0.7229], ["H", "2a", 0.023, 0.1957, 0.8682], ["H", "2a", 0.0424, 0.2466, 0.0988], ["H", "2a", 0.255, 0.946, 0.0752], ["H", "2a", 0.3784, 0.6833, 0.8398], ["H", "2a", 0.4075, 0.3435, 0.8086], ["S", "2a", 0.0827, 0.4159, 0.5726], ["S", "2a", 0.1684, 0.9337, 0.6769], ["S", "2a", 0.3543, 0.0967, 0.3551], ["S", "2a", 0.4235, 0.5937, 0.3895], ["S", "2a", 0.4215, 0.5084, 0.139]], "relaxed_in": "r²SCAN+rVV10", "starting_structure": "a measured one from the Crystallography Open Database"}, "ground_state": {"method": "r²SCAN+rVV10", "program": "our DFT code", "energy_above_hull_meV_per_atom": 272, "magnetic_order": "antiferromagnetic"}, "notes_on_the_results": {"notes": ["By Löwdin's projections, S2's p orbital along the axis of Vzz holds 0.92 electrons, and the two across it 1.48 each on average; S4's p orbital along the axis of Vzz holds 0.92 electrons, and the two across it 1.48 each on average; S5's p orbital along the axis of Vzz holds 1.06 electrons, and the two across it 1.67 each on average. These counts move charge from anions to cations, so they compare only between sites with like neighbours, and to about 0.03 electron. In our tests such counts followed large changes of a gradient, but not always those of about 10%.", "Where the asymmetry is near 1, Vzz's sign and axis say little."]}, "run_times": {"this_property": ["Our DFT code, r²SCAN+rVV10 single point with electric field gradients (76 atoms, 48 k-points, spin-polarised): 2.1 min on 16 vCPUs (AMD EPYC).", "Our DFT code, r²SCAN+rVV10 single point (76 atoms, 48 k-points, spin-polarised): 2.8 min on 16 vCPUs (AMD EPYC).", "Together these used 79 vCPU-minutes."]}}